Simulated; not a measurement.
{"material": "amorphous Zn₅₁Ge₃₀W₁₉ oxide", "nominal_atomic_percent": {"Ge": 11.19, "O": 62.69, "W": 7.09, "Zn": 19.03}, "how_its_cells_were_made": "The learned potential PET-MAD-S 1.6 cooled 6 melts of about 99 atoms (starting temperature 3000 to 3400 K) at 65 to 75 K/ps, with its pressure corrected to DFT's, to 45% of their starting temperature, and then to 300 K in a few ps. VASP, in r²SCAN+rVV10 without spin, then relaxed each glass's atoms and volume at 0 K. Springs kept the hot anions from pairing. So fast a quench leaves more disorder than a real glass has, and the composition may really crystallise or unmix.", "cell": "Number 4 of 6. One cell's values scatter about the glass's.", "atoms_in_the_cell": {"Ge": 11, "O": 61, "W": 7, "Zn": 18}, "structure": {"method": "A learned potential's quench, last relaxed in r²SCAN+rVV10 by our DFT code.", "cubic_cell_side_angstrom": 10.881, "positions_angstrom": {"Ge": [[3.29, 6.63, 6.4], [7.53, 2.0, 6.31], [9.17, 5.94, 5.09], [0.44, 0.38, 2.58], [6.47, 3.68, 3.64], [7.86, 10.07, 6.23], [2.85, 9.78, 7.01], [0.79, 8.28, 9.76], [6.9, 0.37, 0.17], [6.81, 3.4, 0.61], [9.92, 8.03, 7.38]], "O": [[4.15, 5.24, 7.11], [10.3, 9.33, 10.08], [10.04, 7.34, 5.79], [5.68, 5.0, 4.43], [6.52, 9.15, 6.89], [4.79, 7.14, 5.31], [3.55, 1.37, 5.2], [0.28, 8.07, 3.43], [5.46, 2.37, 3.1], [6.04, 2.85, 6.55], [1.1, 5.63, 2.01], [9.44, 4.94, 8.49], [8.74, 8.59, 1.84], [1.8, 5.78, 7.18], [2.22, 9.19, 10.09], [10.0, 10.41, 3.38], [3.83, 2.97, 8.3], [0.69, 6.72, 10.53], [3.32, 8.09, 7.43], [2.53, 5.1, 9.69], [3.52, 7.87, 2.86], [9.05, 2.71, 6.71], [10.56, 4.1, 0.09], [7.5, 0.59, 5.13], [8.73, 7.49, 8.55], [7.82, 2.94, 4.43], [1.71, 0.55, 3.76], [0.24, 1.89, 5.24], [7.74, 10.1, 10.02], [2.13, 3.34, 3.48], [9.41, 9.73, 7.11], [2.95, 9.44, 5.25], [4.32, 10.74, 7.38], [7.99, 6.71, 0.03], [7.9, 5.41, 6.03], [5.11, 3.22, 0.46], [6.58, 5.74, 8.32], [8.2, 9.05, 4.73], [10.65, 1.81, 1.97], [2.32, 3.44, 6.18], [8.77, 6.69, 3.51], [4.35, 9.47, 0.65], [5.61, 0.72, 9.93], [2.61, 6.31, 4.71], [0.64, 8.03, 8.01], [6.72, 10.6, 1.75], [10.45, 4.81, 4.67], [1.3, 10.16, 1.45], [1.11, 3.19, 8.39], [1.51, 10.76, 7.43], [5.28, 10.02, 3.87], [5.99, 7.17, 2.55], [3.99, 5.11, 2.51], [7.18, 4.35, 2.08], [3.45, 0.83, 1.77], [7.59, 0.61, 7.56], [10.23, 1.47, 9.39], [7.64, 4.22, 10.23], [2.28, 3.57, 0.75], [7.8, 1.9, 0.54], [2.73, 0.93, 10.1]], "W": [[1.95, 2.26, 4.89], [9.46, 8.62, 3.45], [4.52, 6.49, 3.46], [1.21, 4.96, 0.39], [2.89, 10.5, 0.5], [8.07, 5.78, 9.22], [2.52, 4.33, 8.06]], "Zn": [[9.98, 2.2, 0.28], [5.17, 9.04, 5.52], [1.25, 1.17, 8.78], [6.05, 4.96, 6.5], [6.0, 10.43, 8.38], [2.02, 8.22, 4.1], [10.02, 3.12, 8.27], [3.74, 3.04, 2.02], [4.46, 1.77, 6.87], [7.69, 6.33, 1.91], [3.57, 10.84, 3.77], [9.7, 3.07, 4.87], [5.51, 9.08, 2.16], [9.28, 10.76, 8.89], [1.28, 5.16, 3.86], [8.7, 8.52, 10.74], [4.27, 2.18, 9.98], [6.45, 0.68, 3.45]]}}, "density": {"method": "The volume that VASP's r²SCAN+rVV10 gave after the learned potential's quench.", "known_error": "It was 4% from the measured density (root mean square) in 45 oxide glasses and dense films.", "g_per_cm3": 5.46}, "thermal_conductivity": {"method": "Calculated by the harmonic theory of Allen and Feldman, in r²SCAN+rVV10 without spin, by our plane-wave PAW DFT code. That relaxed the cell's atoms again at its volume, to 0.003 eV/Å, and found its force constants by perturbation theory, at 500 eV and Γ. They were interpolated to 4×4×4 wavevectors, with the long-ranged forces of the Born charges. A mode's diffusivity sums its couplings to the others by the heat flux, and we gave that sum's delta function a Gaussian's standard deviation of 1 meV, which is four spacings of the lower half of the modes. The modes have Bose–Einstein statistics, and the structure is frozen at every temperature. Anharmonicity, the long free paths of sound waves, any electrons' heat and a film's interfaces are left out.", "known_error": "It usually reads low, and it failed its check on films. For about 55 bulk oxide glasses at room temperature, it gave a median 0.8 of the measured value, and 0.65 to 1.1 for eight in ten. About a quarter of those were measured as diffusivities, which we multiplied by our own heat capacities. For 19 oxide and nitride films the median was 0.8 too, but that range was 0.5 to 1.6, and it predicted the changes between one laboratory's films no better than assuming none. In–Zn and In–Ga–Zn oxides read 0.45 to 0.75, and no oxide of Hf or Zr could be checked. Other temperatures are nearly unchecked, and the cold values can be much lower still, as Si₃N₄'s was at 100 K.", "at_300_k_w_per_m_k": 0.64, "along_x_y_and_z_at_300_k_w_per_m_k": [0.579, 0.692, 0.649], "by_temperature_w_per_m_k": {"100 K": 0.387, "150 K": 0.492, "200 K": 0.559, "250 K": 0.606, "300 K": 0.64, "400 K": 0.684, "500 K": 0.71, "600 K": 0.725}}, "dielectric_response": {"method": "Perturbation theory in r²SCAN+rVV10 by our DFT code, on a shifted 2×2×2 mesh, with the ions' part from the harmonic modes at Γ. One soft mode can dominate that part in a cell.", "known_error": "These weren't themselves checked against measurements. In 356 oxide cells both constants were a median 2% above those of a method in VASP, whose static constant erred by about 25% against measured oxides. That one was 1.6 to 1.8 times too high for five of nine films with much La or Zr, and only 0.4 to 0.6 of the four highest measured constants, those of Nb₂O₅, SrTa₂O₆, LaLuO₃ and a bismuth borate.", "electronic_dielectric_constant": 3.62, "static_dielectric_constant": 11.7, "mean_born_charges_e": {"Ge": 3.51, "O": -1.95, "W": 5.55, "Zn": 2.29}}, "run_times": ["r²SCAN+rVV10 relaxation, perturbation theory with a field and Allen–Feldman sums in our DFT code (97 atoms): 514 s on 16 vCPUs (AMD EPYC)."]}